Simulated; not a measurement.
{"formula": "SrCu4Sb2", "space_group": "R-3m", "property": "plasma frequency and Fermi velocity", "method": {"name": "r²SCAN", "program": "The DFT code and BoltzTraP2 26.3.1", "known_error": "In our tests on 28 metals, its plasma frequencies missed the measured ones by 13% in the median and were mostly too high, most of all in the magnets Fe and FeSn, at 1.7 and 2.6 times the measured."}, "notes": ["BoltzTraP2 interpolated the bands from 169 irreducible k-points. The sums over the Fermi surface are at 300 K, without spin–orbit coupling. The plasma frequency is Drude's, unscreened. All electrons are taken to have one mean free path λ, which isn't calculated. Correlations that make electrons heavier are left out."], "values": {"plasma_frequency_eV": 3.5, "rms_fermi_velocity_1e5_m_per_s": 5.67, "resistivity_times_mean_free_path_1e-16_ohm_m2": 24.2, "lowest_plasma_frequency_eV": 3.12, "highest_plasma_frequency_eV": 3.67, "resistivity_times_mean_free_path_along_best_axis_1e-16_ohm_m2": 21.9, "resistivity_times_mean_free_path_along_worst_axis_1e-16_ohm_m2": 30.8}, "structure": {"cell": {"a": 4.344, "c": 24.938}, "sites": [["Sr", "3a", 0, 0, 0], ["Cu", "6c", 0, 0, 0.1413], ["Cu", "6c", 0, 0, 0.4478], ["Sb", "6c", 0, 0, 0.2468]], "relaxed_in": "r²SCAN", "starting_structure": "a calculated one from the Alexandria database"}, "ground_state": {"method": "r²SCAN", "program": "dft", "energy_above_hull_meV_per_atom": 64, "magnetic_order": "none"}, "notes_on_the_results": {"notes": ["The plasma frequency is 3.67 eV in the ab plane and 3.12 along c, with a root mean square of 3.50. On their own k-mesh, these sums have 0.28 states per eV and atom at the Fermi level.", "The resistivity times λ is 21.9 × 10⁻¹⁶ Ω m² in the ab plane and 30.8 along c, with a harmonic mean of 24.2."]}, "run_times": {"this_property": ["r²SCAN single point with band energies, 2 runs (7 atoms, 392 k-points): 22 s (bands at 66 k-points) and 37 s (bands at 169 k-points) on 4 vCPUs (Intel Xeon).", "r²SCAN single point with band energies (7 atoms, 392 k-points, bands at 320 k-points): 14 s on 16 vCPUs (Intel Xeon).", "BoltzTraP2, band interpolation and Boltzmann transport, 2 runs (7 atoms, 5 bands): 5 s (66 irreducible k-points) and 7 s (169 irreducible k-points) on 4 vCPUs (AMD EPYC).", "Together these used 8.5 vCPU-minutes."]}}